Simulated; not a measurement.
{"formula": "Sc2MgPd", "space_group": "P4/mmm", "property": "electric field gradients and quadrupole couplings", "method": {"name": "r²SCAN", "program": "our DFT code", "known_error": "In our tests on 74 crystals, 83 quadrupole couplings of various elements lay typically 10% from the measured ones, and within 25% four times in five, though small ones can be far off."}, "notes": ["The gradients are for atoms at rest. Vzz is the tensor's principal value of largest size. A coupling is the size of eQVzz/h, for the isotope's tabulated quadrupole moment Q (Stone, IAEA, INDC(NDS)-0833, 2021).", "The gradient at Pd is what is left of large parts that cancel. In our repeats of gradients over 0.3 × 10²¹ V/m² that passed our other checks, our DFT code's and VASP's sizes differed by over a quarter at 3 of 36 sites of Pd and 12 of 55 of Pt."], "caution": "Some of these results are doubtful; see the notes after them.", "structure": {"cell": {"a": 4.727, "c": 3.539}, "sites": [["Sc", "2e", 0, 0.5, 0.5], ["Mg", "1a", 0, 0, 0], ["Pd", "1c", 0.5, 0.5, 0]], "relaxed_in": "r²SCAN", "starting_structure": "a calculated one from the Alexandria database"}, "values": {"sites": {"Sc": {"Vzz_1e21_V_per_m2": 1.61, "asymmetry": 0.29, "Vzz_axis": "at right angles to c", "isotope": "45Sc", "quadrupole_coupling_size_MHz": 8.56, "highest_NQR_line_MHz": 1.82}, "Mg": {"Vzz_1e21_V_per_m2": -0.93, "asymmetry": 0.0, "isotope": "25Mg", "quadrupole_coupling_size_MHz": 4.48, "highest_NQR_line_MHz": 1.34}, "Pd": {"Vzz_1e21_V_per_m2": 6.12, "asymmetry": 0.0, "isotope": "105Pd", "quadrupole_coupling_size_MHz": 97.6, "highest_NQR_line_MHz": 29.3}}}, "ground_state": {"method": "r²SCAN", "program": "our DFT code", "energy_above_hull_meV_per_atom": 82, "magnetic_order": "none"}, "notes_on_the_results": {"notes": ["At Mg and Pd, a coarser mesh of k-points may change the gradient by up to a quarter, or by 0.04 × 10²¹ V/m² where it is small."]}, "run_times": {"this_property": ["Our DFT code, r²SCAN single point with electric field gradients (4 atoms, 12,800 k-points): 7 s on 16 vCPUs (AMD EPYC).", "Our DFT code, r²SCAN single point with electric field gradients (4 atoms, 4,608 k-points): 10 s on 4 vCPUs (AMD EPYC).", "Together these used 2.5 vCPU-minutes."]}}